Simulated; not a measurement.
{"formula": "W3Mo", "space_group": "P2/m", "property": "electron–phonon coupling and superconductivity", "method": {"name": "Harmonic phonons and their coupling to the electrons by linear response in r²SCAN, without spin–orbit coupling, and then the isotropic Eliashberg equations, with an assumed μ* of 0.13, the conventional value (arXiv:cond-mat/9604124), which we take at the phonons' root mean square energy", "program": "dft", "known_error": "In our tests on 39 superconductors it gave 0.3 to 5.5 times the measured transition temperature, and typically 1.3 times, on 20 its λ was typically 1.5 times the value inferred from experiment, and a few metals that hardly superconduct, or don't, got transitions of up to 12 K."}, "notes": ["The mesh of phonons stands for a supercell 11 Å wide. The electrons' smearing of 0.4 eV, with which the phonons were calculated, can hide a weak charge-density wave. For the sums over the Fermi surface, the phonons and their coupling were interpolated onto a much denser mesh.", "Spin–orbit coupling is left out, which may matter with W.", "A transition temperature of zero means that none was found down to 0.1 K."], "caution": "Some of these results are doubtful; see the notes after them.", "values": {"electron_phonon_coupling_lambda": 0.29, "lambda_by_the_element_that_moves": {"W": 0.22, "Mo": 0.07}, "three_lowest_branches_share_of_lambda_percent": 27, "most_strongly_coupled_share_of_the_zone_that_gives_half_of_lambda_percent": 37, "superconducting_temperature_K": 0.0, "superconducting_temperature_at_other_mu_star_K": {"0.10": 0, "0.16": 0}, "superconducting_temperature_anisotropic_K": 0.0, "sommerfeld_coefficient_with_phonon_enhancement_mJ_per_K2_per_mol_of_formula_units": 5.0, "states_of_both_spins_at_fermi_level_per_eV_per_atom": 0.41, "plasma_energy_eV": 7.6, "root_mean_square_fermi_speed_1e6_m_per_s": 0.92, "coupling_weighted_logarithmic_mean_phonon_energy_meV": 20, "coupling_weighted_root_mean_square_phonon_energy_meV": 22, "lambda_times_mean_square_phonon_energy_meV2": 140, "phonon_energy_below_which_half_of_lambda_lies_meV": 20, "highest_phonon_energy_meV": 32}, "structure": {"cell": {"a": 2.741, "b": 4.474, "c": 5.249, "beta": 100.05}, "sites": [["W", "1a", 0, 0, 0], ["W", "2n", 0.2518, 0.5, 0.7501], ["Mo", "1g", 0.5, 0, 0.5]], "relaxed_in": "r²SCAN", "starting_structure": "a calculated one from the Alexandria database"}, "ground_state": {"method": "r²SCAN", "program": "dft", "energy_above_hull_meV_per_atom": 5, "magnetic_order": "none"}, "notes_on_the_results": {"notes": ["With an eighth of the points on the mesh for the Fermi surface, λ comes out within 1%. The full mesh's density of states is within 3% of the converged one. The phonons' own mesh wasn't refined. At q = (0, 0, 0.5), q = (0, 0.5, 0.5), q = (0.5, 0, −0.5) and q = (0.5, 0.5, −0.5) in the reciprocal axes of the cell that is given, where a distortion would double the primitive cell, the phonons are merely interpolated, so an instability there could be missed."]}, "run_times": {"this_property": ["r²SCAN single point (4 atoms, 160 k-points): 3 s on 4 vCPUs (AMD EPYC).", "r²SCAN relaxation (4 atoms, 588 k-points, 8 steps): 15 s on 4 vCPUs (AMD EPYC).", "r²SCAN relaxation (4 atoms, 3,420 k-points, 4 steps): 22 s on 16 vCPUs (AMD EPYC).", "r²SCAN DFPT electron–phonon coupling with its ground state, Boltzmann resistivity and Eliashberg equations (4 atoms, 648 k-points, 24-point q-mesh, 12,288-point fine k- and q-mesh): 27 min on 60 vCPUs (Intel Xeon).", "Together these used 27 vCPU-hours."]}}